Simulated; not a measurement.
{"formula": "ScRh4Ge6", "space_group": "I-42m", "property": "relaxed structure and formation energy", "method": {"name": "r²SCAN", "program": "dft", "known_error": "On alloys and other crystals with few anions or none in our tests, it missed measured formation enthalpies by 0.05 eV per atom and volumes by 1.5% on average. Its competing phases and elements may have used any of our builds. Put on one zero, their energies agreed within 0.13 meV per atom in nine of ten, but about one magnetic run in fifty ended in another state."}, "notes": ["A learned potential took the relaxation's first steps, and DFT finished it. No distortion of lower symmetry was looked for, except any that an order of spins or orbitals brings, so the crystal may be unstable against one.", "The hull is built from a list of measured and predicted phases of these elements, in the same method. Most of those were relaxed by a learned potential and then loosely by DFT, which in a few left the potential's cell as it was.", "In our tests the cohesive energies of 22 transition metals missed by 0.4 eV per atom on average, and a compound carries its elements' errors in proportion.", "The states at the Fermi level are averaged over about 0.1 eV.", "A label such as Ge1 counts that element's sites, in the structure's order.", "The formation energy is relative to hcp Sc (ferromagnetic in r²SCAN, unlike the real metal; the moments lower that metal by about 40 meV per Sc atom), fcc Rh and diamond Ge.", "Our list of phases has no other structure of this formula, so none was compared."], "structure": {"cell": {"a": 6.488, "c": 8.94}, "sites": [["Sc", "2a", 0, 0, 0], ["Rh", "8i", 0.1895, 0.1895, 0.4196], ["Ge", "4c", 0, 0.5, 0], ["Ge", "8i", 0.1586, 0.1586, 0.7032]], "relaxed_in": "r²SCAN", "before_relaxation": {"source": "a calculated one from the Alexandria database", "space_group": "I-42m", "cell": {"a": 6.536, "c": 9.042}, "sites": [["Sc", "2a", 0, 0, 0], ["Rh", "8i", 0.189, 0.189, 0.4193], ["Ge", "4c", 0, 0.5, 0], ["Ge", "8i", 0.1605, 0.1605, 0.7032]]}}, "values": {"formation_energy_eV_per_atom": -0.543, "energy_above_hull_meV_per_atom": 65, "cohesive_energy_eV_per_atom": 5.0, "band_gap_eV": 0.0, "states_at_fermi_level_per_eV_per_atom": 0.41, "unenhanced_sommerfeld_coefficient_mJ_per_K2_per_mol_of_atoms": 0.96, "density_g_per_cm3": 7.88, "volume_Å3_per_atom": 17.1, "magnetic_order": "none", "dimensions_of_bonding": 3, "is_polar": false, "nearest_neighbours_Å": {"Rh–Ge": 2.38, "Sc–Rh": 2.94}, "neighbours": {"Sc": "4 Rh at 2.94 Å and 12 Ge (4 at 3.03, 4 at 3.24 and 4 at 3.62 Å)", "Rh": "6 Ge at 2.38 to 2.55 Å, 2 Rh at 2.85 Å and 1 Sc at 2.94 Å", "Ge1": "4 Rh at 2.47 Å, 4 Ge at 3.04 Å and 2 Sc at 3.24 Å", "Ge2": "4 Rh (1 at 2.38, 2 at 2.52 and 1 at 2.55 Å), 9 Ge (3 at 2.91 to 3.04 and 6 at 3.55 to 3.61 Å) and 2 Sc at 3.03 and 3.62 Å"}, "lowest_mixture_of_other_formulas": [{"formula": "RhGe", "space_group": "Pnma", "share_of_atoms": 0.409, "formation_energy_eV_per_atom": -0.558, "structure_is_from": "the Materials Project"}, {"formula": "Sc4Rh7Ge6", "space_group": "Im-3m", "share_of_atoms": 0.386, "formation_energy_eV_per_atom": -0.982, "structure_is_from": "the Materials Project"}, {"formula": "Ge", "share_of_atoms": 0.204}], "energy_above_that_mixture_meV_per_atom": 65}, "notes_on_the_results": {"notes": ["No lower state came from starting with parallel or opposed spins."]}, "run_times": {"relaxation_and_ground_state": ["The learned potential PET-MAD, first guess at the structure, which DFT may not use (11 atoms): 27 s on 4 vCPUs (AMD EPYC).", "r²SCAN single point, 6 runs (11 atoms): from 11 s (192 k-points, light settings) to 31 s (8×8×8 k-mesh) on 4 vCPUs (Intel Xeon), summing to 2.2 min.", "r²SCAN single point, 2 runs (22 atoms, 96 k-points, spin-polarised, light settings): 12 to 20 s each on 16 vCPUs (AMD EPYC).", "r²SCAN relaxation (11 atoms, 192 k-points, 6 steps): 14 s on 16 vCPUs (Intel Xeon).", "r²SCAN single point with band energies (11 atoms, 6×6×6 k-mesh, bands at 106 k-points): 11 s on 16 vCPUs (AMD EPYC).", "Together these used 26 vCPU-minutes."]}}